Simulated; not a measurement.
{"formula": "Y3MgIr2", "space_group": "P4/mmm", "property": "Bader charges", "method": {"name": "r²SCAN, with Bader's analysis of the density", "program": "our DFT code", "known_error": "In our tests on over 100 crystals, our DFT code's and VASP's mean charges of an element differed by 0.01 e in the median, and by about 0.3 e at most, in perchlorates, where our DFT code's match a calculation with all the electrons."}, "notes": ["Sites are numbered by element in the order of the structure's list, and are given only where an element's atoms differ by 0.05 e or more.", "A Bader charge is not an oxidation state: in a salt it's usually smaller, and in an alloy it also counts how the atoms share the space.", "Our own script averages the atoms' charges, and gives any maximum of the density on a bond between two like atoms of a non-metal or metalloid to those atoms.", "Electrons between the atoms, as in an electride, count as an atom's unless the density has a maximum there.", "The values leave out spin–orbit coupling."], "values": {"mean_charges_e": {"Y": 1.55, "Mg": -0.4, "Ir": -2.13}, "charges_of_unlike_sites_e": {"Y1": 1.71, "Y2": 1.47}, "mean_basin_volumes_Å3": {"Y": 16.2, "Mg": 26.7, "Ir": 30.0}}, "structure": {"cell": {"a": 3.478, "c": 11.177}, "sites": [["Y", "1a", 0, 0, 0], ["Y", "2g", 0, 0, 0.2962], ["Mg", "1d", 0.5, 0.5, 0.5], ["Ir", "2h", 0.5, 0.5, 0.1554]], "relaxed_in": "r²SCAN", "starting_structure": "a calculated one from the Open Quantum Materials Database"}, "ground_state": {"method": "r²SCAN", "program": "our DFT code", "energy_above_hull_meV_per_atom": 97, "magnetic_order": "none"}, "run_times": {"this_property": ["Our DFT code, r²SCAN single point with Bader charges (6 atoms, 600 k-points): 18 s on 4 vCPUs (Intel Xeon)."]}}